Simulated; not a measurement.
{"formula": "Sr4AlMoO8", "space_group": "Cmmm", "property": "vacancy", "of": {"defect": "Al vacancy", "charge": 0}, "method": {"name": "r²SCAN+U (U = 2.7 eV on Mo) supercell, relaxed in a fixed cell", "program": "dft", "known_error": ""}, "notes": ["Only the neutral defect was calculated, though in a crystal with a gap a charged one may cost less.", "The remaining notes are on the crystal's structure and ground state.", "The gap in r²SCAN+U may be too narrow, but a U on Mo or W can also open a gap in a crystal that is really a metal.", "r²SCAN+U can choose the wrong magnetic order, or give one to a crystal that really has none.", "A U can give moments to a compound with one d electron that really has none, as it does the metal SrVO₃, and VO₂, whose ions really pair."], "caution": "Some of these results are doubtful; see the notes after them.", "structure": {"cell": {"a": 5.4, "b": 12.677, "c": 5.459}, "sites": [["Sr", "4i", 0, 0.3502, 0], ["Sr", "4j", 0, 0.1453, 0.5], ["Al", "2a", 0, 0, 0], ["Mo", "2c", 0.5, 0, 0.5], ["O", "4i", 0, 0.1545, 0], ["O", "4j", 0, 0.3396, 0.5], ["O", "8o", 0.25, 0, 0.2459]], "relaxed_in": "r²SCAN+U (U = 2.7 eV on Mo)", "starting_structure": "a guess, made by putting other elements into another crystal's structure, and relaxing or resizing it with learned potentials"}, "values": {"formation_energy_with_its_atom_put_in_its_element_eV": null, "element_as": null, "change_of_net_moment_muB": null}, "ground_state": {"method": "r²SCAN+U", "program": "dft", "energy_above_hull_meV_per_atom": 0, "magnetic_order": "antiferromagnetic"}, "notes_on_the_results": {"notes": ["Those differ slightly, which adds to the error of any difference between the runs, and can by itself fail a check.", "Its energy isn't settled. It changes how the orbitals are filled over 5.1 Å away, so the supercell has left the crystal's state. In a supercell of 84 atoms that repeats every 10.9 Å, the calculation gave 7.28 eV for the vacancy, against fcc Al (space group Fm-3m). The vacancy is set against the supercell relaxed without it, which lies 0.12 eV under the undistorted crystal. The cell's net moment changed by 1.00 μB. A lone vacancy's energy in this crystal may be very different, so nothing here counts as a value. A learned potential (PET-OMat) gave DFT its first guess. Four further starting structures for DFT had a new bond between two of the vacancy's anions, or one anion moved into the empty site. One of the first kind gave the lowest form, though those anions moved apart again. Its lead over the other forms may include the crystal's own gain."]}, "run_times": {"this_property": ["The learned potential PET-OMat, relaxations of a supercell with a vacancy (83 atoms, 1 defect position): 62 s on 16 vCPUs (AMD EPYC).", "r²SCAN+U relaxation in a fixed cell, 14 runs (8 k-points, spin-polarised): from 2.9 min (83 atoms, 12 steps) to 12 min (83 atoms, 26 steps) on 16 vCPUs, summing to 1.7 h.", "r²SCAN+U single point (28 atoms, 24 k-points, spin-polarised): 18 s on 4 vCPUs (Intel Xeon).", "r²SCAN+U single point, 6 runs (spin-polarised): from 25 s (28 atoms, 48 k-points) to 79 s (84 atoms, 16 k-points) on 16 vCPUs, summing to 5.2 min.", "r²SCAN+U relaxation in a fixed cell, 3 runs (83 atoms, 8 k-points, spin-polarised): from 22 min (10 steps) to 58 min (12 steps) on 16 vCPUs, summing to 2.2 h.", "r²SCAN+U relaxation in a fixed cell, with its SCF unconverged (83 atoms, 8 k-points, spin-polarised): 7.2 min on 16 vCPUs (AMD EPYC).", "Together these used 66 vCPU-hours.", "Its runs, timed or not, include those on the perfect crystal, but not any shared ones behind its element's energy."]}}